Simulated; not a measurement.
{"formula": "Ag2MnCr2Se6", "space_group": "C2/m", "property": "magnetocrystalline anisotropy and orbital moments", "method": {"name": "r²SCAN with spin–orbit coupling, in the projected form, by second variation, without the spins' canting", "program": "dft", "known_error": "On insulators with first-row d³ or high-spin d⁵ ions in our tests, it missed the measured anisotropy by up to 0.35 meV per magnetic atom. On eight of those in the DFT code, second variation missed by up to 0.13 meV, which was half of that crystal's measured value, and gave the wrong sign for one with a tiny anisotropy. r²SCAN has no unique form for spins that can tilt. On 60 random magnets with small cells, in the DFT code but with older PAW data and coarser k-meshes, the spin–orbit part in its multicollinear form, which we trust less, differed from the projected form's by a median of 21%, and had the other sign for 6."}, "notes": ["The anisotropy is for 0 K, and includes the dipolar energy. We haven't tested the orbital moments against measurements.", "An element's sites are numbered as they come in the structure.", "The remaining notes are on the crystal's structure and ground state.", "r²SCAN can choose the wrong magnetic order, or give one to a crystal that really has none."], "caution": "Some of these results are doubtful; see the notes after them.", "structure": {"cell": {"a": 6.359, "b": 11.011, "c": 6.921, "beta": 77.66}, "sites": [["Ag", "4g", 0, 0.1407, 0], ["Mn", "2c", 0, 0, 0.5], ["Cr", "4h", 0, 0.3322, 0.5], ["Se", "4i", 0.2812, 0, 0.7033], ["Se", "8j", 0.2113, 0.1667, 0.2934]], "relaxed_in": "r²SCAN", "starting_structure": "a calculated one from the Alexandria database"}, "values": {"anisotropy_constant_MJ_per_m3": 0.061, "anisotropy_energy_meV_per_magnetic_atom": 0.03, "easy_axis": "[0.13 0 1]", "hard_axis": "b", "direction_is_clear_of_the_known_error": false, "orbital_moments_μB": {"spins along [0.13 0 1]": {"Mn": 0.031, "Cr": 0.002, "Se1": 0.005, "Se2": 0.01}, "spins along [1 0 −0.30]": {"Mn": 0.024, "Cr": -0.006, "Se1": 0.007, "Se2": 0.007}}}, "ground_state": {"method": "r²SCAN", "program": "dft", "energy_above_hull_meV_per_atom": 31, "magnetic_order": "antiferromagnetic"}, "notes_on_the_results": {"notes": ["In the calculated order, spins are parallel out to 6.36 Å, and opposed in all of the Cr–Cr pairs at 6.92 Å and in all of the Mn–Mn pairs at 6.92 Å. The real crystal's pattern can be another.", "Spin–orbit coupling is added to the collinear state by second variation. In r²SCAN the spin moments within atomic spheres are Mn ±3.42, Cr ±2.91, Se1 ±0.11, Se2 ±0.12 μB. The magnetic atoms are taken to be those of Mn and Cr. Without spin–orbit coupling, and on a rough k-mesh, the gap is about 0.2 eV.", "The easiest direction comes out as [0.13 0 1]. Spins along [1 0 −0.30] cost 0.0298 meV per magnetic atom more, and along b, the hardest, 0.0426. The barrier between the first two is K = 0.061 MJ/m³, to within about 0.005 from the k-points and their smearing. K is less than semilocal functionals usually miss by in an insulator, so which direction is easier isn't settled.", "In meV per magnetic atom, the energy along [1 0 −0.30] less that along [0.13 0 1] is made of +0.100 from spin–orbit coupling in second variation and −0.071 from the dipolar fields between the atoms (without a sample's shape). Half the change in each element's spin–orbit energy is Ag +0.003, Mn −0.010, Cr −0.031, Se +0.139. That splits what two elements cause together equally between them, and would add up to the first part if second order were exact.", "Orbital moments are means over a site's atoms, projected on orthogonalised (Löwdin) atomic orbitals, in second variation, and positive where parallel to the atom's spin.", "The dipolar part is summed over the spin density of the run without spin–orbit coupling. It leaves out each atom's field on itself, taking an atom to be all the points that lie nearest to it. With touching spheres as the atoms, it would be −0.070 meV per magnetic atom, in place of −0.071.", "In its projected form, r²SCAN sees the spin density only along the direction that is being tested, so a tilt of the spins away from that direction has no exchange field. Symmetry lets the spins cant when they lie along some of these directions. The projected form leaves out the energy of that canting, which can exceed the whole anisotropy, and reverse its sign. Second variation in the multicollinear form, which includes canting but can also give an ion a false anisotropy, above all one of spin ½, would make the whole energy along [1 0 −0.30] less that along [0.13 0 1] +0.0111 meV per magnetic atom, in place of +0.0298.", "The finest k-mesh has 360 points, with a smearing of 0.05 eV. The directions are compared by their free energies at that smearing. The PAW data and the cutoff, of 528 eV, are the defaults of the DFT code.", "The remaining notes are on the crystal's structure and ground state.", "The crystal's relaxation moved far from the starting structure.", "Calculated moments can open a gap as narrow as this crystal's in one that is really a metal, as r²SCAN's do in TaSe₂, though a real gap may also be wider."]}, "run_times": {"this_property": ["r²SCAN single point (22 atoms, 45 k-points, spin-polarised): 55 s on 8 vCPUs (Intel Xeon).", "NumPy and SciPy, dipolar sum over the spin density: 17 s on 8 vCPUs (Intel Xeon).", "r²SCAN single point with force-theorem magnetic anisotropy, continued from the converged state, 2 runs (22 atoms, 45 k-points, 360-point k-mesh for the non-self-consistent bands, spin-polarised): 6.5 to 7.4 min each on 8 vCPUs (Intel Xeon).", "Together these used 2.0 vCPU-hours."]}}